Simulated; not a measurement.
{"formula": "PtSb2", "space_group": "Pa-3", "property": "relaxed structure and ground state", "method": {"name": "OFR2", "program": "VASP 6.6.1", "in_general": "The crystal is relaxed with density functional theory in VASP, a plane-wave PAW code, using OFR2, a meta-GGA functional that takes the density's Laplacian in place of the orbitals' kinetic energy, with spin. DFT starts from a learned potential's guess (PET-MAD or PET-OMat) where that lies near the starting structure, and from the starting structure too where the guess goes far. A few collinear magnetic orders are tried wherever a moment survives, and the relaxation keeps the starting symmetry unless such an order lowers it. All this is at 0 K, for perfectly ordered crystals, without zero-point energy, spin–orbit coupling, a Hubbard U or long-range dispersion forces. VASP gives the energies, forces and stresses, and our own optimiser moves the atoms and the cell, with the stress corrected for the finite cutoff. In our tests 14 of 17 magnets with up to four atoms gave a result, for 4 to 38 core-hours each, and most larger ones hadn't after three hours on 16 CPUs.", "caveats": ["In our tests this functional took one or more elements, which it isn't run on, to energies that seem too low by over 0.1 eV per atom. A compound could do the same."]}, "values": {"volume_Å3_per_atom": 22.52, "density_g_per_cm3": 10.78, "formation_energy_eV_per_atom": -0.517, "band_gap_eV": 0.0, "magnetic_order": "none"}, "structure": {"cell": {"a": 6.465}, "sites": [["Pt", "4a", 0, 0, 0], ["Sb", "8c", 0.3751, 0.3751, 0.3751]], "relaxed_in": "OFR2", "starting_structure": "a measured one from the Crystallography Open Database", "before_relaxation": {"space_group": "Pa-3", "cell": {"a": 6.442}, "sites": [["Pt", "4a", 0, 0, 0], ["Sb", "8c", 0.3753, 0.3753, 0.3753]]}}, "measured": ["Measured at an unlisted temperature: a = 6.442 Å (Zeitschrift für anorganische und allgemeine Chemie, 1994; COD 9012348). The relaxed volume is 1.1% larger. In the measured cell, the relaxed fractional coordinates put every atom within 0.01 Å of its measured place."], "notes_on_the_results": {"notes": ["Relaxed PtSb₂: space group Pa-3, 12 atoms in the primitive cell, 22.52 Å³ per atom, 10.78 g/cm³", "Neighbours: Pt has 6 Sb at 2.68 Å [octahedron, angles 85 to 95°]. Sb has 3 Pt at 2.68 Å and 1 Sb at 2.80 Å.", "Formation energy: −0.517 eV per atom, from fcc Pt (space group Fm-3m) and rhombohedral Sb (space group R-3m).", "Magnetism: no moments. No lower state came from starting with parallel spins.", "Band gap (OFR2): none, as the valence and conduction bands overlap, by at least 0.07 eV. The density of states at the Fermi level, averaged over about 0.1 eV, is 0.06 per eV per atom."]}, "run_times": {"this_calculation": ["VASP, OFR2 single point, 2 runs (12 atoms, light settings): 2.3 min (3×3×3 k-mesh, spin-polarised) and 3.9 min (5×5×5 k-mesh) on 4 vCPUs.", "VASP, OFR2 single point, 2 runs (12 atoms): 2.1 min (5×5×5 k-mesh, spin-polarised, light settings) and 3.6 min (250 k-points) on 16 vCPUs.", "The learned potential PET-OMat, finite-difference Hessian to precondition DFT's relaxation (12 atoms): 8 s on 4 vCPUs (AMD EPYC).", "VASP, OFR2 relaxation (12 atoms, 5×5×5 k-mesh, 3 steps): 4.2 min on 16 vCPUs (AMD EPYC).", "VASP, OFR2 single point with band energies (12 atoms, 250 k-points, bands at 146 k-points): 12 min on 16 vCPUs (AMD EPYC).", "Together these used 6.2 vCPU-hours."]}}